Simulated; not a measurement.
{"formula": "LaAg2ZnF8", "space_group": "P-1", "property": "plasma frequency and Fermi velocity", "method": {"name": "r²SCAN", "program": "The DFT code and BoltzTraP2 26.3.1", "known_error": "In our tests on 28 metals, its plasma frequencies missed the measured ones by 13% in the median and were mostly too high, most of all in the magnets Fe and FeSn, at 1.7 and 2.6 times the measured."}, "notes": ["BoltzTraP2 interpolated the bands from 1621 irreducible k-points. The sums over the Fermi surface are at 300 K, without spin–orbit coupling. The plasma frequency is Drude's, unscreened. All electrons are taken to have one mean free path λ, which isn't calculated. Correlations that make electrons heavier are left out.", "These are the figures of the magnetic order that is given, and can change much with that order.", "The remaining notes are on the crystal's structure and ground state.", "Without a U, r²SCAN can turn an insulating oxide or halide with moments into a metal.", "r²SCAN can give a metal moments that are too large, or that the real one lacks, and can choose the wrong order."], "caution": "The crystal's structure or ground state is in some doubt; see the notes after the results.", "structure": {"cell": {"a": 4.219, "b": 5.431, "c": 7.451, "alpha": 93.69, "beta": 90.57, "gamma": 89.37}, "sites": [["Ag", "2i", 0.4854, 0.5072, 0.2743], ["La", "1a", 0, 0, 0], ["Zn", "1b", 0, 0, 0.5], ["F", "2i", 0.0951, 0.2223, 0.2848], ["F", "2i", 0.1025, 0.2322, 0.744], ["F", "2i", 0.3698, 0.7811, 0.4908], ["F", "2i", 0.4712, 0.7552, 0.9761]], "relaxed_in": "r²SCAN", "starting_structure": "a calculated one from the Alexandria database"}, "values": {"plasma_frequency_eV": 0.57, "rms_fermi_velocity_1e5_m_per_s": 0.55, "resistivity_times_mean_free_path_1e-16_ohm_m2": 88.9, "lowest_plasma_frequency_eV": 0.26, "highest_plasma_frequency_eV": 0.87, "resistivity_times_mean_free_path_along_best_axis_1e-16_ohm_m2": 42.4, "resistivity_times_mean_free_path_along_worst_axis_1e-16_ohm_m2": 319, "spin_polarisation_of_current_percent": -100}, "ground_state": {"method": "r²SCAN", "program": "dft", "energy_above_hull_meV_per_atom": 111, "magnetic_order": "ferromagnetic", "kind_of_order_is_decided_in_this_method": false}, "notes_on_the_results": {"notes": ["The plasma frequency is 0.87 eV at 3° from [110], 0.41 at 9° from [1−1−1] and 0.26 at 15° from [1−11], with a root mean square of 0.57.", "The resistivity times λ is 42.4 × 10⁻¹⁶ Ω m² at 2° from [110], 142 at 9° from [1−1−1] and 319 at 14° from [1−11], with a harmonic mean of 88.9.", "The mean plasma frequency is 0.00 eV for the majority spin and 0.57 eV for the minority spin, which add in squares. In these sums the two spins have 0.00 and 0.60 states per eV and atom. With one relaxation time, the current's spin polarisation is 100%, in favour of the minority spin.", "The remaining notes are on the crystal's structure and ground state.", "The magnetic order is undecided, since the lowest states are too close to rank with confidence.", "The ground state's Fermi level lies about 0.2 eV above a gap of about 0.4 eV, with 1 electron between them for every 12 atoms, and about 0.2 eV below a gap of about 2.8 eV, with 1 hole between them for every 12 atoms."]}, "run_times": {"this_property": ["r²SCAN single point with band energies, 7 runs (12 atoms, 560 k-points, spin-polarised): from 33 s (bands at 211 k-points) to 53 s (bands at 541 k-points) on 16 vCPUs (AMD EPYC), summing to 5.0 min.", "BoltzTraP2, band interpolation and Boltzmann transport, 3 runs (12 atoms, 2 bands): from 2 s (211 irreducible k-points) to 9 s (1,621 irreducible k-points) on 4 vCPUs (Intel Xeon), summing to 13 s.", "Together these used 81 vCPU-minutes."]}}